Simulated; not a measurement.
{"formula": "NiZnSn", "space_group": "F-43m", "property": "Mössbauer parameters", "of": {"nucleus": "119Sn"}, "method": {"name": "r²SCAN", "program": "dft", "known_error": "In our tests its isomer shifts missed 27 measured ones by 0.12 mm/s on average, and its splittings were typically a quarter off, and too large for tin(II)."}, "notes": ["The parameters are for atoms at rest. Velocities are for the γ ray of 23.87 keV.", "The isomer shift is against CaSnO₃ or SnO₂, from the density at the nucleus by a straight line that is fitted to the measured shifts of 27 sites. How well it ranks similar crystals hasn't been tested.", "The values leave out spin–orbit coupling."], "values": {"sites": {"Sn": {"isomer_shift_mm_per_s": 1.76, "quadrupole_splitting_mm_per_s": 0}}}, "structure": {"cell": {"a": 5.88}, "sites": [["Ni", "4a", 0, 0, 0], ["Zn", "4c", 0.25, 0.25, 0.25], ["Sn", "4d", 0.75, 0.75, 0.75]], "relaxed_in": "r²SCAN", "starting_structure": "a calculated one from the Open Quantum Materials Database"}, "ground_state": {"method": "r²SCAN", "program": "dft", "energy_above_hull_meV_per_atom": 36, "magnetic_order": "none"}, "notes_on_the_results": {"notes": ["By Löwdin's projections, Sn's valence shell holds 1.62 s and 3.26 p electrons. These counts move charge from anions to cations, so they compare only between sites with like neighbours, and to about 0.03 electron. In a few test crystals an s electron was worth about +3.6 mm/s of shift, and a p electron −0.4."]}, "run_times": {"this_property": ["r²SCAN single point with electric field gradients, 2 runs (3 atoms): 17 s (20×20×20 k-mesh) and 31 s (27×27×27 k-mesh) on 4 vCPUs (AMD EPYC).", "r²SCAN single point (3 atoms, 16×16×16 k-mesh): 11 s on 4 vCPUs (AMD EPYC).", "Together these used 3.9 vCPU-minutes."]}}